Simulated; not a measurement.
{"formula": "Mg17PdZn11", "space_group": "Cm", "property": "Bader charges", "method": {"name": "r²SCAN, with Bader's analysis of the density", "program": "our DFT code", "known_error": "In our tests on over 100 crystals, our DFT code's and VASP's mean charges of an element differed by 0.01 e in the median, and by about 0.3 e at most, in perchlorates, where our DFT code's match a calculation with all the electrons."}, "notes": ["Sites are numbered by element in the order of the structure's list, and are given only where an element's atoms differ by 0.05 e or more.", "A Bader charge is not an oxidation state: in a salt it's usually smaller, and in an alloy it also counts how the atoms share the space.", "Our own script averages the atoms' charges, and gives any maximum of the density on a bond between two like atoms of a non-metal or metalloid to those atoms.", "Electrons between the atoms, as in an electride, count as an atom's unless the density has a maximum there."], "caution": "The crystal's structure or ground state is in some doubt; see the notes after the results.", "values": {"mean_charges_e": {"Mg": 1.42, "Pd": -3.21, "Zn": -1.9}, "charges_of_unlike_sites_e": {"Mg1": 1.4, "Mg2": 1.43, "Mg3": 1.45, "Mg4": 1.55, "Mg5": 1.37, "Mg6": 1.38, "Mg7": 1.42, "Mg8": 1.38, "Mg9": 1.4, "Mg10": 1.39, "Mg11": 1.46, "Zn1": -1.61, "Zn2": -2.09, "Zn3": -1.88, "Zn4": -1.88, "Zn5": -1.93, "Zn6": -1.86}, "mean_basin_volumes_Å3": {"Mg": 7.7, "Pd": 40.6, "Zn": 32.0}}, "structure": {"cell": {"a": 10.172, "b": 14.276, "c": 8.815, "beta": 125.14}, "sites": [["Mg", "2a", 0, 0, 0], ["Mg", "2a", -0.0134, 0, 0.3745], ["Mg", "2a", 0.3183, 0, 0.0593], ["Mg", "2a", 0.3291, 0, 0.7192], ["Mg", "2a", 0.7194, 0, 0.4216], ["Mg", "4b", 0.1202, 0.1992, 0.0315], ["Mg", "4b", 0.2792, 0.3611, 0.7119], ["Mg", "4b", 0.3113, 0.3009, 0.4003], ["Mg", "4b", 0.367, 0.3463, 0.1024], ["Mg", "4b", 0.4815, 0.1611, 0.3097], ["Mg", "4b", 0.4977, 0.1694, 0.7173], ["Pd", "2a", 0.6832, 0, 0.8871], ["Zn", "2a", 0.5084, 0, 0.5297], ["Zn", "4b", 0.0909, 0.4074, 0.0758], ["Zn", "4b", 0.0482, 0.0905, 0.7141], ["Zn", "4b", 0.1443, 0.182, 0.53], ["Zn", "4b", 0.2327, 0.0932, 0.3484], ["Zn", "4b", 0.3231, 0.1838, 0.8981]], "relaxed_in": "r²SCAN", "starting_structure": "a calculated one from the Alexandria database"}, "ground_state": {"method": "r²SCAN", "program": "our DFT code", "energy_above_hull_meV_per_atom": 30, "magnetic_order": "none"}, "notes_on_the_results": {"notes": ["The remaining notes are on the crystal's structure and ground state.", "The crystal's relaxation moved far from the starting structure."]}, "run_times": {"this_property": ["Our DFT code, r²SCAN single point with Bader charges (29 atoms, 192 k-points): 91 s on 16 vCPUs (Intel Xeon)."]}}